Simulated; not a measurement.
{"formula": "Mn3Sn2Ge", "space_group": "P6/mmm", "property": "optical response and colour of a metal", "method": {"name": "r²SCAN", "program": "dft", "known_error": "In our tests on 21 metals, its reflectance near 633 nm missed the measured one by 4 percentage points in the median, but by 19 to 28 in copper, TiN and AuAl₂, and in an earlier test by 38 in VN."}, "notes": ["The spectrum is that of independent particles, without local fields or spin–orbit coupling. The free electrons' damping isn't calculated, but taken as 0.1 eV. The transitions between bands are smeared by 0.1 eV, and their lifetimes, which would smooth peaks and dips, are left out.", "A reflectance is a flat surface's at normal incidence, and the colour is that of its mirror reflection in daylight. They and ε are means over polarisations. The film is free-standing and has that mean ε, and the sunlight is AM1.5G. The sphere is far smaller than the wavelength, and a value for a range is a mean over photon energy.", "These are the figures of the magnetic order that is given, and can change much with that order. The plasma energy and colour can be far off if the moments are false.", "The lowest plasmon is taken as the first energy at which ε₁ rises through zero with an ε₂ under 2, or under 5 if that zero is sharp. The strongest peak of energy loss can lie far higher. Over 8 eV ε₁ often grazes zero, so the plasmon can be many eV wide, and another zero could have counted. Its energy hasn't been tested against measurement.", "The remaining notes are on the crystal's structure and ground state.", "r²SCAN puts grey tin, the reference for Sn, about 0.1 eV per atom too far below white tin, the metal (against the real difference in Mehl et al., arXiv:2010.07168). So a metal's formation energy can be about 0.1 eV too high for each Sn atom, as our fit to measured intermetallics also finds, with a wide scatter. That changes its energy above the hull only where elemental Sn is a competing phase.", "r²SCAN can give a metal moments that are too large, or that the real one lacks, and can choose the wrong order."], "structure": {"cell": {"a": 5.199, "c": 4.619}, "sites": [["Mn", "3f", 0.5, 0, 0], ["Sn", "2d", "1/3", "2/3", 0.5], ["Ge", "1a", 0, 0, 0]], "relaxed_in": "r²SCAN", "starting_structure": "a calculated one from the Open Quantum Materials Database"}, "values": {"unscreened_plasma_energy_of_free_electrons_eV": 4.24, "least_unscreened_plasma_energy_over_polarisations_eV": 3.42, "polarisation_of_plasmon_and_onset": "along c", "lowest_plasmon_eV": 16.75, "interband_onset_eV": null, "reflectance_percent": {"450 nm": 47, "550 nm": 54, "633 nm": 56, "650 nm": 56}, "permittivity_at_633_nm": {"ε1": -0.07, "ε2": 22}, "interband_ε2": {"0.5 eV": 23, "0.75 eV": 29, "1 eV": 24, "1.25 eV": 23, "1.5 eV": 22, "2 eV": 21, "3 eV": 11, "5 eV": 12}, "plasmonic_quality_−ε1/ε2_at_633_nm": 0.0, "colour_CIELAB": {"L*": 78, "a*": -2, "b*": 7, "C*": 7}, "sunlight_absorbed_by_an_opaque_piece_percent": 45, "daylight_through_a_10_nm_film_percent": 24, "width_of_hyperbolic_range_eV": 0.0, "absorption_of_a_small_sphere_in_water_um2_per_um3": {"400 to 700 nm": 18, "700 to 1350 nm": 5.5}, "mean_interband_ε2_from_800_to_2500_nm": 24}, "ground_state": {"method": "r²SCAN", "program": "dft", "energy_above_hull_meV_per_atom": 91, "magnetic_order": "ferromagnetic"}, "notes_on_the_results": {"notes": ["The free electrons' plasma energy is 4.24 eV (3.4 across c and 5.5 along c). The plasmon is given for light polarised along c, where the crystal conducts best. That polarisation's ε₁ first rises through zero at 2.93 eV, but with an ε₂ of 7.9 that is too damped to count as a plasmon. The lowest zero that is sharp, or has little loss, is the plasmon at 16.75 eV.", "Up to 8 eV, the mean ε₂ of the transitions between bands has a local peak of 13 at 5.2 eV. For light polarised along c, the ε₂ of the transitions between bands is already over 1 at 0.3 eV, the lowest energy that is looked at, so no onset is given. A clear window, in which it stays under 1 just above the plasmon, is looked for only where the plasmon lies under 5 eV.", "At 633 nm, by axis, ε is 1.8 + 24i across c and −3.8 + 19i along c.", "The absorption of a small sphere of it in water has no strong, clear peak between 0.5 and 5 eV, but rises to 40 μm² per μm³ by 5 eV. The sphere's plasmon needs ε₁ near −3.5 and a small ε₂.", "From 0.54 eV to 2.24 eV, ε₁ is negative for one polarisation and positive for another, and that is the widest of several such stretches. But to count as hyperbolic it has to be larger in size than ε₂ in both, and no such range is 0.05 eV wide. Within that stretch it comes nearest at 0.64 eV, where ε is 9.3 + 39i across c and −55 + 26i along c."]}, "run_times": {"this_property": ["r²SCAN single point with independent-particle optics (6 atoms, 1,100 k-points, 48 empty bands, spin-polarised): 18 min on 4 vCPUs (AMD EPYC)."]}}